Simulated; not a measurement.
{"formula": "WO3", "space_group": "P2_1/c", "property": "a dopant's or impurity's charge states, levels and formation energy", "of": {"defect": "Hf on W's site"}, "series": ["Guests on W's site in WO3 (P2_1/c)", "Hf on W's site in different crystals"], "results": {"r²SCAN": {"method": {"name": "r²SCAN supercell at one k-point, searched from several starting structures in PBEsol, corrected for its size, and set against HSE06's band edges, with the energies of the states that are stable or nearly so from a larger supercell of 160 atoms", "program": "VASP 6.6.1 for the supercells and the alignment of the band edges, and our DFT code for the host's permittivities, gap in HSE06 and competing phases, with our own scripts for the search, the relaxations and the size correction", "known_error": "As it's run here, against 33 measured levels of 4d and 5d metals on a site (21 in Si or Ge), this method was 0.18 eV off on average, or 14% of the gap (35% at worst), and mostly too high, where guessing mid-gap is 26% off. Any that it didn't find in the gap (5) count as at its edge. That passed our mark. The tests of the method as it's run here weren't blind: the calculation, and our rules for which values count, were refined after results on those cases had been seen, though nothing was fitted to them. Formation energies were checked only for 8 interstitial 3d metals in Si, and were 0.43 eV (16%) from measured ones on average, and mostly too low.", "formation_energies": "They are VASP's, all raised by 0.68 eV, which is our DFT code's difference from it on single points at a charge of −2, each with its own elements. That is because VASP's PAW files here are lighter. At a charge of +1 the shifted energy still lies about 0.16 eV above our DFT code's. The codes' difference can change with the guest's valence and bonds, so at another charge most of that shift may not apply."}, "values": {"host_band_gap_in_HSE06_eV": 3.1, "stable_charges": null, "transition_levels": [{"charges": "+2/+1", "above_valence_band_eV": 0.71, "below_conduction_band_eV": 2.4}, {"charges": "+1/0", "above_valence_band_eV": null, "below_conduction_band_eV": null}, {"charges": "0/-2", "above_valence_band_eV": null, "below_conduction_band_eV": null}], "formation_energy_with_fermi_level_at_valence_band_top_eV": {"+2": 1.69, "+1": 2.4, "0": null, "-1": 4.85, "-2": 5.87}, "formation_energy_with_fermi_level_in_mid_gap_eV": 2.76, "growth_for_these_energies": {"favours_the_defect": "most", "chemical_potentials_from_elements_at_0_K_eV": {"Hf": -9.21, "W": -5.96}, "in_equilibrium_with": ["O₂ gas at 1000 K and 1 bar", "solid HfO₂ from the Materials Project"]}, "unpaired_electrons": {"+2": 0, "+1": 1, "0": 0, "-2": 0}, "capture_of_a_carrier": {"charge_before": -1, "captures": "electron", "zero_phonon_line_eV": 2.09, "relaxation_energy_eV": 1.11, "mean_phonon_energy_meV": 55, "huang_rhys_factor": 20.2, "classical_barrier_to_nonradiative_capture_eV": 0.21, "emission_peak_if_radiative_eV": 0.98, "emission_width_at_300_K_eV": 0.66}}, "bader_charges": {"method": "Bader's partition of r²SCAN's density in our DFT code, on VASP's structures and spins, in units of e. They are usually much smaller than formal charges.", "by_the_cell's_charge": {"+2": {"guest": 2.72, "atom_that_it_replaces": 3.18, "nearest_neighbours": [{"element": "O", "count": 6, "mean_charge": -0.79, "in_the_perfect_crystal": -1.06}]}, "+1": {"guest": 2.73, "atom_that_it_replaces": 3.18, "nearest_neighbours": [{"element": "O", "count": 6, "mean_charge": -0.86, "in_the_perfect_crystal": -1.06}]}, "−2": {"guest": 2.75, "atom_that_it_replaces": 3.18, "nearest_neighbours": [{"element": "O", "count": 6, "mean_charge": -1.12, "in_the_perfect_crystal": -1.06}]}}}, "second_code": {"method": "Our DFT code repeated the stable states in r²SCAN as single points on VASP's structures and spins, with its own PAW files and its own energies of the elements. It then searched each for a lower electronic state, with the spin free and the atoms held. The structures, the band edges, any change in a larger supercell and any hydrogen-like estimate are taken from the first calculation, so those aren't checked.", "levels_above_valence_band": {"(+2/+1)": {"VASP_eV": 0.71, "dft_eV": 0.7, "difference_as_percent_of_the_gap": -0.3}}, "formation_energy_from_the_elements_in_mid_gap": {"dft_eV": -0.49, "difference_as_percent": 58.1}, "search_by_charge": {"+2": "It found no state more than 0.05 eV lower.", "+1": "It found no state more than 0.05 eV lower.", "−2": "It found no state more than 0.05 eV lower."}}}, "HSE06": {"method": {"name": "HSE06 supercell at one k-point, with the atoms relaxed from where r²SCAN left them after a search in PBEsol, and corrected for its size, with r²SCAN's changes of energy in a larger supercell of 160 atoms", "program": "Our DFT code, after the semilocal runs in VASP 6.6.1, with our own scripts for the search, the relaxations and the size correction", "known_error": "As it's run here, against 33 measured levels of 4d and 5d metals on a site (21 in Si or Ge), this method was 0.12 eV off on average, or 10% of the gap (32% at worst), and mostly too high, where guessing mid-gap is 26% off. Any that it didn't find in the gap (6) count as at its edge. That passed our mark. The tests of the method as it's run here weren't blind: the calculation, and our rules for which values count, were refined after results on those cases had been seen, though nothing was fitted to them."}, "values": {"host_band_gap_eV": 3.17, "stable_charges": null, "transition_levels": [{"charges": "+2/+1", "above_valence_band_eV": 0.78, "below_conduction_band_eV": 2.38}, {"charges": "+1/-2", "above_valence_band_eV": null, "below_conduction_band_eV": null}]}}, "DD-RSH-CAM": {"method": {"name": "DD-RSH-CAM supercell at one k-point, with the atoms relaxed from where r²SCAN left them after a search in PBEsol, and corrected for its size, with r²SCAN's changes of energy in a larger supercell of 160 atoms", "program": "Our DFT code, after the semilocal runs in VASP 6.6.1, with our own scripts for the search, the relaxations and the size correction", "known_error": "As it's run here, against 31 measured levels of 4d and 5d metals on a site (21 in Si or Ge), this method was 0.17 eV off on average, or 13% of the gap (32% at worst), and mostly too high, where guessing mid-gap is 25% off. Any that it didn't find in the gap (6) count as at its edge. That passed our mark. It gave no value for 2 more. The tests of the method as it's run here weren't blind: the calculation, and our rules for which values count, were refined after results on those cases had been seen, though nothing was fitted to them."}, "values": {"host_band_gap_eV": 3.86, "stable_charges": null, "transition_levels": [{"charges": "+2/+1", "above_valence_band_eV": 1.3, "below_conduction_band_eV": 2.56}, {"charges": "+1/-2", "above_valence_band_eV": null, "below_conduction_band_eV": null}]}}}, "formation_energy_from_the_elements_in_mid_gap": {"about": "The guest comes from its element at 0 K, and any atom that it replaces returns to its own, so no compound limits their chemical potentials. The Fermi level is in the middle of HSE06's gap, and each method has its own lowest charge there. The elements have r²SCAN's structures and magnetic orders in each method, but for weak moments and moves worth under 0.05 eV, and any change that r²SCAN found in a larger supercell is added in each. Unless it's noted otherwise, the r²SCAN and rev-vdW-DF2 values are VASP's, shifted by our DFT code's difference from it on single points in r²SCAN. The HSE06 value comes from the same code and supercells as its levels, with no dispersion forces. The rev-vdW-DF2 value comes from single points in VASP on r²SCAN's structures and spins, at each charge within 0.5 eV of the lowest in r²SCAN. HSE06's and rev-vdW-DF2's formation energies haven't been checked against measurements. The shift of VASP's values is 0.68 eV upwards.", "r²SCAN": {"program": "VASP, shifted towards our DFT code", "charge": -2, "energy_eV": -0.49}, "HSE06": {"no_value": "It isn't settled in this method."}, "rev-vdW-DF2": {"program": "VASP, shifted towards our DFT code", "charge": -2, "energy_eV": -0.26}, "agreement": {"on_the_sign": "they agree", "spread_eV": 0.23, "spread_as_percent_of_the_mean_size": 61}}, "explaining_quantities": {"about": "These are for the first supercell, and the charges that came out stable, except those whose energy is only an estimate. Each functional relaxes from the last one's structure, and stops once it's predicted to gain under 8 meV more (16 in r²SCAN, after its first step), so distances may be a few hundredths of an Å off its own minimum, or still the last one's. One k-point can split bonds that should be equal, by as much as 6% for a soft centre in a narrow gap, and so a splitting of that size doesn't show a real distortion. A guest's move off its site may be false too. Orbitals are Kohn–Sham ones at the supercell's one k-point, which misses the band edges, and count from that functional's own valence-band top with no correction for the cell's charge, so they aren't transition levels. The nearest atoms needn't all be bonded.", "host_band_edges_on_r²SCAN's_structure_with_the_mean_potentials_aligned": {"r²SCAN": {"valence_band_top_eV": 0.0, "conduction_band_bottom_eV": 2.1}, "HSE06": {"valence_band_top_eV": -0.67, "conduction_band_bottom_eV": 2.43}}, "host_static_permittivity_in_r²SCAN_principal_values": [10.3, 37.6, 60.6], "r²SCAN": {"moments_and_shares": "within VASP's atomic spheres", "nearest_atoms_of_the_replaced_atom_Å": {"O": [1.76, 1.81, 1.82, 1.99, 2.02, 2.18]}, "by_charge": {"+2": {"is_settled": false, "nearest_atoms_Å": {"O": [1.92, 1.93, 1.94, 2.13, 2.14, 2.22]}, "guest_off_its_site_Å": 0.61, "largest_move_of_a_host_atom_Å": 1.89, "the_cell's_moment_μB": 0, "highest_filled_orbital": {"eV": 0.07, "percent_on_the_guest": 0}, "lowest_empty_orbital": {"eV": 2.52, "percent_on_the_guest": 2}}, "+1": {"is_settled": false, "nearest_atoms_Å": {"O": [1.93, 1.97, 1.98, 2.07, 2.15, 2.18]}, "guest_off_its_site_Å": 0.48, "largest_move_of_a_host_atom_Å": 1.39, "the_cell's_moment_μB": 1, "moment_on_the_guest_μB": -0.02, "highest_filled_orbital": {"eV": -0.05, "percent_on_the_guest": 0}, "lowest_empty_orbital": {"eV": 1.5, "percent_on_the_guest": 1}}, "-2": {"is_settled": false, "nearest_atoms_Å": {"O": [1.94, 1.98, 1.99, 2.09, 2.1, 2.25]}, "guest_off_its_site_Å": 0.03, "largest_move_of_a_host_atom_Å": 0.2, "the_cell's_moment_μB": 0, "highest_filled_orbital": {"eV": -0.09, "percent_on_the_guest": 0}, "lowest_empty_orbital": {"eV": 2.37, "percent_on_the_guest": 0}}}}, "HSE06": {"moments_and_shares": "Hirshfeld's and Voronoi's, in our DFT code", "nearest_atoms_of_the_replaced_atom_Å": {"O": [1.74, 1.8, 1.81, 1.98, 2.01, 2.18]}, "by_charge": {"+2": {"is_settled": false, "nearest_atoms_Å": {"O": [1.91, 1.93, 1.93, 2.13, 2.13, 2.26]}, "guest_off_its_site_Å": 0.62, "largest_move_of_a_host_atom_Å": 1.91, "the_cell's_moment_μB": 0, "highest_filled_orbital": {"eV": 0.07, "percent_on_the_guest": 0}, "lowest_empty_orbital": {"eV": 3.58, "percent_on_the_guest": 1}}, "+1": {"is_settled": false, "nearest_atoms_Å": {"O": [1.93, 1.97, 1.98, 2.08, 2.16, 2.19]}, "guest_off_its_site_Å": 0.48, "largest_move_of_a_host_atom_Å": 1.43, "the_cell's_moment_μB": 1, "moment_on_the_guest_μB": 0.01, "highest_filled_orbital": {"eV": -0.04, "percent_on_the_guest": 0}, "lowest_empty_orbital": {"eV": 3.12, "percent_on_the_guest": 2}}, "-2": {"is_settled": false, "nearest_atoms_Å": {"O": [1.94, 1.99, 2.01, 2.07, 2.09, 2.25]}, "guest_off_its_site_Å": 0.07, "largest_move_of_a_host_atom_Å": 0.23, "the_cell's_moment_μB": 0, "highest_filled_orbital": {"eV": -0.11, "percent_on_the_guest": 0}, "lowest_empty_orbital": {"eV": 3.43, "percent_on_the_guest": 0}}}}, "DD-RSH-CAM": {"moments_and_shares": "Hirshfeld's and Voronoi's, in our DFT code", "nearest_atoms_of_the_replaced_atom_Å": {"O": [1.73, 1.79, 1.8, 1.97, 1.99]}, "by_charge": {"+2": {"is_settled": false, "nearest_atoms_Å": {"O": [1.9, 1.92, 1.93, 2.12, 2.13, 2.29]}, "guest_off_its_site_Å": 0.64, "largest_move_of_a_host_atom_Å": 1.96, "the_cell's_moment_μB": 0, "highest_filled_orbital": {"eV": 0.01, "percent_on_the_guest": 0}, "lowest_empty_orbital": {"eV": 4.33, "percent_on_the_guest": 1}}, "+1": {"is_settled": false, "nearest_atoms_Å": {"O": [1.91, 1.96, 1.97, 2.06, 2.14, 2.17]}, "guest_off_its_site_Å": 0.46, "largest_move_of_a_host_atom_Å": 1.47, "the_cell's_moment_μB": 1, "moment_on_the_guest_μB": 0.0, "highest_filled_orbital": {"eV": -0.08, "percent_on_the_guest": 0}, "lowest_empty_orbital": {"eV": 4.34, "percent_on_the_guest": 4}}, "-2": {"is_settled": false, "nearest_atoms_Å": {"O": [1.93, 1.99, 2.0, 2.05, 2.07, 2.24]}, "guest_off_its_site_Å": 0.08, "largest_move_of_a_host_atom_Å": 0.25, "the_cell's_moment_μB": 0, "highest_filled_orbital": {"eV": -0.15, "percent_on_the_guest": 0}, "lowest_empty_orbital": {"eV": 4.17, "percent_on_the_guest": 0}}}}}, "structure": {"host": {"relaxed_in": "r²SCAN", "relaxed_by": "our DFT code", "cell": {"a": 5.285, "b": 5.195, "c": 7.74, "beta": 91.36}, "sites": [["W", "4e", 0.2458, 0.2352, 0.2141], ["O", "4e", 0.0393, 0.5369, 0.2825], ["O", "4e", 0.2482, 0.1853, 0.494], ["O", "4e", 0.469, 0.5314, 0.7175]], "starting_structure": "a calculated one from the Materials Project"}, "defect_in_r²SCAN": {"supercell_vectors_Å": [[0.0, -10.39, 0.0], [10.571, 0.0, 0.012], [5.093, -5.195, 7.743]], "the_16_nearest_atoms_from_the_guest_by_charge_Å": {"+2, not settled": [["O", 0.13, -0.63, 1.81], ["O", -0.84, 1.74, 0.06], ["O", -1.47, -1.05, -0.69], ["O", 1.49, -1.31, -0.79], ["O", 1.95, 0.87, 0.01], ["O", 1.83, 0.05, -1.26], ["W", -2.33, -2.56, -0.04], ["W", 0.3, -0.03, 3.53], ["W", -2.45, 2.6, -0.03], ["O", -3.51, 1.12, -0.15], ["O", -2.43, -2.22, 1.68], ["O", -0.89, -3.64, -0.08], ["O", -1.38, 1.07, 3.33], ["O", 1.28, 1.44, 3.26], ["O", -2.19, 2.29, -2.16], ["O", 2.75, -2.3, 1.7]], "+1, not settled": [["O", 1.55, 1.13, 0.19], ["O", -0.29, -0.53, 1.87], ["O", 1.18, -1.51, -0.49], ["O", -1.19, 1.68, 0.19], ["O", -1.38, -0.34, -1.62], ["O", -0.3, 0.29, -2.14], ["W", -0.27, 0.16, 3.56], ["O", -1.14, -3.41, -0.12], ["W", 2.49, 2.66, 0.06], ["W", 2.54, -2.62, 0.1], ["O", 0.93, 1.49, 3.36], ["W", -2.72, 2.64, 0.12], ["O", 2.51, -2.21, 1.81], ["O", 1.0, 3.75, -0.36], ["O", 2.46, 2.27, -2.07], ["W", -2.87, -2.72, 0.09]], "-2, not settled": [["O", 0.07, 0.46, -1.88], ["O", -1.66, -1.08, -0.04], ["O", 1.2, -1.59, -0.06], ["O", -1.09, 1.69, 0.55], ["O", 1.65, 1.15, 0.6], ["O", -0.04, -0.35, 2.22], ["W", -2.53, -2.6, 0.56], ["W", 2.58, -2.62, 0.55], ["W", -2.66, 2.58, 0.56], ["O", -0.99, -1.48, -3.33], ["W", 0.1, 0.2, -3.78], ["W", 2.73, 2.57, 0.57], ["O", -2.57, 2.29, -1.63], ["O", -1.02, -3.64, 0.54], ["O", 1.63, -1.09, -3.34], ["O", 3.75, -1.02, 0.04]]}}}, "notes": {"on all the methods": ["Charges from +2 to −2 were calculated, in a supercell of 64 atoms whose images lie 10.4 Å apart. There, at one mean-value k-point, away from Γ, VASP relaxed 90 defect structures with PBEsol, and then, with r²SCAN, the best at each charge that the defect held. A relaxation stops, often at its first step in the second functional, once it is predicted to gain under 4 meV more in the first or 8 meV in the second (16 after its first step), and that gain is counted. One that runs out of steps may have up to 50 meV left. The size correction (after Kumagai and Oba) uses a static permittivity of 10 to 61 by axis. Of the structures in PBEsol, 32 began from random distortions, at charges of +2, +1, −1 and −2, and 23 of these came to no usable end. Where PBEsol left other forms near the best there, the lowest few were relaxed in r²SCAN too. That stage found no clearly lower state that is counted.", "This Hf has no valence electron left to give once the defect's charge is −2, so at +2 the further holes are on the host's atoms.", "Only the nearest neighbours are listed, so longer bonds may be left out.", "Every value leaves out spin–orbit coupling, which in r²SCAN narrows the host's gap by 0.05 eV (2%). It is strong in the 5d shell of Hf, so any level or spin that involves that shell is less sure.", "The host was relaxed with its symmetry kept. On a coarser k-mesh that both codes took, VASP's gap with the supercell's PAW files differs from our DFT code's in HSE06 by −0.182 eV (−5.9%), and in DD-RSH-CAM by −0.275 eV (−7.0%). The conduction-band bottom is set by our DFT code's gap, so depths below it from VASP's cells would change by as much against VASP's own.", "DD-RSH-CAM's share of exact exchange comes from the electronic permittivity in r²SCAN, and wasn't made self-consistent. Fitted to the screening in the random-phase approximation on r²SCAN's bands, its inverse range is 1.33 Å⁻¹.", "The search can still miss a lower structure. In 91 settled defects of a random sample, twelve further random starting structures at each charge that they held lowered the least energy at some Fermi level by over 0.1 eV in 11, in r²SCAN's first supercell. The median of those falls was 0.4 eV (17% of the gap), and the largest 1.9 eV. Counting unstable charges too, 27 of 424 states fell by over 0.1 eV. This record's values include no such further random structures.", "To scale any error here, 0.1 eV is 3.2% of this crystal's gap in HSE06. The tests and other runs of ours that the methods' notes cite mostly used earlier builds of the programs."], "on r²SCAN": ["Aligned by the mean electrostatic potential, HSE06's valence-band top lies 0.67 eV below r²SCAN's, and its conduction-band bottom 0.33 eV above r²SCAN's, whose gap is 2.10 eV with the supercell's settings. Unless it is said below, a deep level stays put while those edges move, so its depth changes by that edge's shift.", "With r²SCAN, VASP also relaxed the states that are stable or nearly so in a larger supercell, of 160 atoms whose images lie 13.9 Å apart, and corrected them likewise. That changed their energies by −0.04 eV at +2, −0.01 eV at +1, +0.15 eV at 0, −0.01 eV at −1 and +0.05 eV at −2. The results include those changes, while the structures and the relaxation that follows a capture are the first cell's. Any other charge takes the change of the nearest one that was repeated. Counting from the valence-band top, the first cell alone gave (+2/+1) at 0.68 eV; (+1/−2) at 1.13 eV. Not all of that is settled.", "At a charge of −2, it has 6 O at 1.94 to 2.25 Å, where W had 6 O at 1.75 to 2.18 Å. At a charge of +1, with one unpaired electron and 91% of the atoms' spin on two O, it has 6 O at 1.93 to 2.18 Å, where W had 5 O at 1.75 to 2.00 Å, and lies 0.5 Å off the site, and one O atom has moved 1.4 Å off its site, and two O have formed a bond of 1.35 Å. At a charge of +2, it has 6 O at 1.92 to 2.22 Å, where W had 5 O at 1.75 to 2.00 Å, and lies 0.6 Å off the site, and one O atom has moved 1.9 Å off its site, and two O have formed a bond of 1.47 Å.", "At a charge of 0 it or the atoms near it can rearrange, but the best such structure that was found misses being stable by 0.67 eV where it comes nearest: it has 6 O at 1.96 to 2.11 Å, where W had 6 O at 1.75 to 2.18 Å, and lies 0.4 Å off the site, and one O atom has moved 1.3 Å off its site, and two O have formed a bond of 1.52 Å.", "At a charge of −1 the defect can capture an electron from the conduction-band bottom, which frees 2.09 eV. The atoms then move, by 3.3 amu^½ Å in mass-weighted distance, and give 1.11 eV to phonons, so the emission peaks at 0.98 eV. Of that relaxation, 0.39 eV is the correction for the cell's size, mostly for the ions' polarisation beyond it. The motion and its forces are only those within the cell. By the forces that set off that motion, the phonons' mean energy is 55 meV, and so the Huang–Rhys factor is 20. That makes the band 0.58 eV wide at half its height in the cold, and 0.66 eV at 300 K. The two states' parabolas cross 0.21 eV up, which is the classical barrier to capture without light. Any error in HSE06's gap passes into these energies. This capture is at the level (−1/−2), 1.02 eV above the valence-band top and 2.09 eV below the conduction-band bottom. That isn't among the levels above, since the state at a charge of −1 misses being stable by 0.14 eV where it comes nearest. In that state, with one unpaired electron and 61% of the atoms' spin on one O, it has 6 O at 1.98 to 2.10 Å, where W had 6 O at 1.75 to 2.18 Å. Stiff modes rule the phonons' mean energy, so the Huang–Rhys factor is a lower bound. This isn't the light of a transition within Hf's own d or f shells, which wasn't calculated. In our tests of an earlier version of this method in GaN, emission peaks were 0.15 to 0.9 eV too low, or 4 to 26% of its gap.", "Where Hf has a partly filled d or f shell, its levels are less sure, since r²SCAN misplaces such a shell.", "The closed shell at a charge of 0 came out unstable beside a stable open one, from whose structure it may not have been started. So a lower form or spin of it may have been missed, and its energy and levels aren't settled.", "These numbers aren't settled, and are only for information. The charges that came out stable are +2, +1 and −2. With the Fermi level at the valence-band top, the formation energy came out at 4.23 eV at a charge of 0.", "O₂ is taken as no richer than at 1000 K and 1 bar, and all else is at 0 K. With the Fermi level less than 0.17 eV below the conduction-band bottom its energy is below zero, so it would form until it had pushed the Fermi level back.", "In such a compound of W, HSE06's gap may be too wide as well as too narrow, and the levels' depths err with it. The edges' error also passes into the formation energies of charged states, and of those with a shallow or localised carrier.", "At a charge of +2, some of the holes are in a bond between the host's own O atoms. In r²SCAN the lowest such bond that we found in the perfect crystal, calculated likewise, has its own level (+2/0) 0.55 eV above the valence-band top. The perfect crystal wasn't tried with several such bonds, which may attract each other, so a level at which a second one forms may still be the host's.", "The chemical potentials rest on energies at 0 K in r²SCAN, by our DFT code, of the elements, the host and any competing phases, each relaxed within its symmetry and searched for lower magnetic states in small cells. Those phases were picked from lists of known and predicted crystals by earlier calculations and learned potentials' estimates, so one may have been missed. Unmeasured cells that seem to be only the host with a little of the guest weren't counted."], "on HSE06": ["Our DFT code then relaxed the perfect cell and five of the defect's structures in HSE06, on the same lattice. The perfect cell's atoms moved by up to 0.07 Å, which gained 0.30 eV, and the defect's structures were given the same moves beforehand. The valence-band top and the gap of 3.17 eV are HSE06's by our DFT code for the crystal's own cell, whose atoms were relaxed likewise, but on a k-mesh and with its symmetry kept. That widened the gap by 0.06 eV.", "The study in r²SCAN has these doubts. The closed shell at a charge of 0 came out unstable beside a stable open one, from whose structure it may not have been started. So a lower form or spin of it may have been missed, and its energy and levels aren't settled. The hybrid started only from its structures, so a level beside a charge of 0 isn't settled here either.", "At each structure's end our DFT code searched for a lower electronic state, with the net spin free. The atoms were held in that search, so it can miss a state that is lower only once they have moved. For the states that count it found none more than 0.03 eV lower.", "With r²SCAN, VASP also relaxed the states that are stable or nearly so in a larger supercell, of 160 atoms whose images lie 13.9 Å apart, and corrected them likewise. That changed their energies by −0.04 eV at +2, −0.01 eV at +1, +0.15 eV at 0, −0.01 eV at −1 and +0.05 eV at −2. HSE06 wasn't run in that cell, and its energies at those charges are given the same changes. Any other charge takes the change of the nearest one that was repeated.", "As the Fermi level rises through the gap, the defect's charge seems to go from +2 to +1, then −2. (+2/+1) lies 0.78 eV above the valence-band top and 2.38 eV below the conduction-band bottom. (+1/−2) isn't settled, and came out 1.26 eV above the valence-band top and 1.90 eV below the conduction-band bottom. It takes more than one electron at once (negative U), and there the charge 0 lies 0.67 eV higher and −1 lies 0.28 eV higher.", "Not all of that study's levels are settled.", "At a charge of −2, it has 6 O at 1.94 to 2.25 Å, where W had 6 O at 1.74 to 2.18 Å. At a charge of +1, with one unpaired electron and 95% of the atoms' spin on two O, it has 6 O at 1.93 to 2.19 Å, where W had 5 O at 1.74 to 1.99 Å, and lies 0.5 Å off the site, and one O atom has moved 1.4 Å off its site, and two O have formed a bond of 1.32 Å. At a charge of +2, it has 6 O at 1.91 to 2.26 Å, where W had 5 O at 1.74 to 1.99 Å, and lies 0.6 Å off the site, and one O atom has moved 1.9 Å off its site, and two O have formed a bond of 1.41 Å.", "At a charge of 0 it can rearrange, but the best such structure that was found misses being stable by 0.67 eV where it comes nearest: it has 6 O at 1.97 to 2.11 Å, where W had 6 O at 1.74 to 2.18 Å, and lies 0.3 Å off the site, and one O atom has moved 1.3 Å off its site, and two O have formed a bond of 1.46 Å.", "The defect's own relaxation in HSE06 gained 0.11 eV at +2, 0.08 eV at +1, 0.06 eV at 0, 0.08 eV at −1 and 0.05 eV at −2.", "The following capture's numbers are only for information, and aren't settled, since one of its two states isn't counted as stable. At a charge of −1 the defect can capture an electron from the conduction-band bottom, which frees 2.18 eV. The atoms then move, by 3.8 amu^½ Å in mass-weighted distance, and give 1.52 eV to phonons, so the emission peaks at 0.66 eV. Of that relaxation, 0.40 eV is the correction for the cell's size, mostly for the ions' polarisation beyond it. The motion and its forces are only those within the cell. By the forces that set off that motion, the phonons' mean energy is 52 meV, and so the Huang–Rhys factor is 29. That makes the band 0.66 eV wide at half its height in the cold, and 0.76 eV at 300 K. The two states' parabolas cross 0.07 eV up, which is the classical barrier to capture without light. Any error in HSE06's gap passes into these energies. This capture is at the level (−1/−2), 0.98 eV above the valence-band top and 2.18 eV below the conduction-band bottom. That isn't among the levels above, since the state at a charge of −1 misses being stable by 0.28 eV where it comes nearest. In that state, with one unpaired electron and 80% of the atoms' spin on one O, it has 6 O at 1.98 to 2.09 Å, where W had 6 O at 1.74 to 2.18 Å.", "Where Hf has a partly filled d or f shell, its levels are less sure, since its starting structures and spins come from semilocal functionals, and a hybrid too can misplace such a shell.", "In such a compound of W, HSE06's gap may be too wide as well as too narrow, and the levels' depths err with it.", "The search can miss holes that are trapped on separate anions, and the hybrid was given a further start for them only where its notes say so, on one choice of atoms. So a state with several holes may lie lower than any here, by some tenths of an eV or more, which would move or add levels on the valence band's side.", "At a charge of +2, some of the holes are in a bond between the host's own O atoms. In HSE06 the lowest such bond that we found in the perfect crystal, calculated likewise, has its own level (+2/0) 0.67 eV above the valence-band top. The perfect crystal wasn't tried with several such bonds, which may attract each other, so a level at which a second one forms may still be the host's."], "on DD-RSH-CAM": ["Our DFT code then relaxed the perfect cell and five of the defect's structures in DD-RSH-CAM, on the same lattice. The perfect cell's atoms moved by up to 0.16 Å, which gained 1.24 eV, and the defect's structures were given the same moves beforehand. The valence-band top and the gap of 3.86 eV are DD-RSH-CAM's by our DFT code for the crystal's own cell, whose atoms were relaxed likewise, but on a k-mesh and with its symmetry kept. That narrowed the gap by 0.04 eV. DD-RSH-CAM's share of exact exchange falls from 100% at short range to 19% at long range, which is the inverse of the crystal's electronic permittivity, and is half way between at 0.4 Å. Where a band edge is made of d levels whose shell isn't full, DD-RSH-CAM's gap can be far too wide: by 1 to 3 eV in the monoxides from MnO to NiO (Liu et al., 2020, J. Phys.: Condens. Matter 32, 015502). In our tests it is 0.7 eV too wide in TiO₂, whose shell is empty, and in LiCoO₂, whose cobalt has no moment, it is 6.5 eV where HSE06 gives 4.2.", "The study in r²SCAN has these doubts. The closed shell at a charge of 0 came out unstable beside a stable open one, from whose structure it may not have been started. So a lower form or spin of it may have been missed, and its energy and levels aren't settled. The hybrid started only from its structures, so a level beside a charge of 0 isn't settled here either.", "At each structure's end our DFT code searched for a lower electronic state, with the net spin free. The atoms were held in that search, so it can miss a state that is lower only once they have moved. For the states that count it found none more than 0.03 eV lower.", "With r²SCAN, VASP also relaxed the states that are stable or nearly so in a larger supercell, of 160 atoms whose images lie 13.9 Å apart, and corrected them likewise. That changed their energies by −0.04 eV at +2, −0.01 eV at +1, +0.15 eV at 0, −0.01 eV at −1 and +0.05 eV at −2. DD-RSH-CAM wasn't run in that cell, and its energies at those charges are given the same changes. Any other charge takes the change of the nearest one that was repeated.", "As the Fermi level rises through the gap, the defect's charge seems to go from +2 to +1, then −2. (+2/+1) lies 1.30 eV above the valence-band top and 2.56 eV below the conduction-band bottom. (+1/−2) isn't settled, and came out 1.86 eV above the valence-band top and 2.00 eV below the conduction-band bottom. It takes more than one electron at once (negative U), and there the charge 0 lies 0.70 eV higher and −1 lies 0.02 eV higher.", "That puts (+2/+1) 2.40 eV and (+1/−2) 1.95 eV below HSE06's conduction-band bottom. Not all of that study's levels are settled.", "At a charge of −2, it has 6 O at 1.93 to 2.24 Å, where W had 6 O at 1.72 to 2.18 Å. At a charge of +1, with one unpaired electron and 96% of the atoms' spin on two O, it has 6 O at 1.91 to 2.17 Å, where W had 5 O at 1.72 to 1.98 Å, and lies 0.5 Å off the site, and one O atom has moved 1.5 Å off its site, and two O have formed a bond of 1.29 Å. At a charge of +2, it has 6 O at 1.90 to 2.29 Å, where W had 5 O at 1.72 to 1.98 Å, and lies 0.6 Å off the site, and one O atom has moved 2.0 Å off its site, and two O have formed a bond of 1.39 Å.", "At a charge of 0 it can rearrange, but the best such structure that was found misses being stable by 0.70 eV where it comes nearest: it has 6 O at 1.96 to 2.10 Å, where W had 6 O at 1.72 to 2.18 Å, and lies 0.3 Å off the site, and one O atom has moved 1.4 Å off its site, and two O have formed a bond of 1.43 Å.", "The defect's own relaxation in DD-RSH-CAM gained 0.54 eV at +2, 0.23 eV at +1, 0.23 eV at 0, 0.15 eV at −1 and 0.11 eV at −2.", "The following capture's numbers are only for information, and aren't settled, since one of its two states isn't counted as stable. At a charge of −1 the defect can capture an electron from the conduction-band bottom, which frees 2.03 eV. The atoms then move, by 4.1 amu^½ Å in mass-weighted distance, and give 1.72 eV to phonons, so the emission peaks at 0.30 eV. Of that relaxation, 0.41 eV is the correction for the cell's size, mostly for the ions' polarisation beyond it. The motion and its forces are only those within the cell. By the forces that set off that motion, the phonons' mean energy is 54 meV, and so the Huang–Rhys factor is 32. That makes the band 0.72 eV wide at half its height in the cold, and 0.81 eV at 300 K. The two states' parabolas cross 0.01 eV up, which is the classical barrier to capture without light. Any error in DD-RSH-CAM's gap passes into these energies. This capture is at the level (−1/−2), 1.83 eV above the valence-band top and 2.03 eV below the conduction-band bottom. That isn't among the levels above, since the state at a charge of −1 misses being stable by 0.02 eV where it comes nearest. In that state, with one unpaired electron and 84% of the atoms' spin on one O, it has 6 O at 1.97 to 2.09 Å, where W had 6 O at 1.72 to 2.18 Å.", "Where Hf has a partly filled d or f shell, its levels are less sure, since its starting structures and spins come from semilocal functionals, and a hybrid too can misplace such a shell.", "The search can miss holes that are trapped on separate anions, and the hybrid was given a further start for them only where its notes say so, on one choice of atoms. So a state with several holes may lie lower than any here, by some tenths of an eV or more, which would move or add levels on the valence band's side.", "At a charge of +2, some of the holes are in a bond between the host's own O atoms. In DD-RSH-CAM the lowest such bond that we found in the perfect crystal, calculated likewise, has its own level (+2/0) 1.24 eV above the valence-band top. The perfect crystal wasn't tried with several such bonds, which may attract each other, so a level at which a second one forms may still be the host's."]}, "run_times": ["HSE06 single point, with a search for lower states, in our DFT code, 2 runs (64 atoms): 104 to 390 s each on 8 vCPUs (AMD EPYC).", "HSE06 relaxation, with a search for lower states, in our DFT code, 6 runs (64 atoms): 168 to 1,457 s each on 8 vCPUs (AMD EPYC, Intel Xeon).", "HSE06 band edges of the host in our DFT code (16 atoms): 20 s on 16 vCPUs (AMD EPYC).", "HSE06 relaxation of the host's own cell in our DFT code (16 atoms): 77 s on 8 vCPUs (AMD EPYC).", "HSE06 band edges of the host in our DFT code (16 atoms): 58 s on 8 vCPUs (Intel Xeon).", "DD-RSH-CAM single point, with a search for lower states, in our DFT code, 2 runs (64 atoms): 156 to 540 s each on 8 vCPUs (AMD EPYC).", "DD-RSH-CAM relaxation, with a search for lower states, in our DFT code, 6 runs (64 atoms): 377 to 2,050 s each on 8 vCPUs (AMD EPYC, Intel Xeon).", "DD-RSH-CAM band edges of the host in our DFT code (16 atoms): 30 s on 16 vCPUs (AMD EPYC).", "DD-RSH-CAM relaxation of the host's own cell in our DFT code (16 atoms): 395 s on 8 vCPUs (Intel Xeon).", "DD-RSH-CAM band edges of the host in our DFT code (16 atoms): 154 s on 8 vCPUs (Intel Xeon).", "HSE06 single point of a reference in our DFT code, 2 runs (1 to 2 atoms): 19 to 61 s each on 8 vCPUs (AMD EPYC).", "r²SCAN single point, with a search for lower states, in our DFT code, 4 runs (64 atoms): 35 to 65 s each on 8 vCPUs (AMD EPYC, Intel Xeon).", "r²SCAN single point of a reference in our DFT code, 2 runs (1 to 2 atoms): 4 to 7 s each on 8 vCPUs (AMD EPYC)."]}